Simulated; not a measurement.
{"formula": "PbAuCl6", "space_group": "C2/m", "property": "magnetic ground state among collinear orders", "method": {"name": "r²SCAN+rVV10", "program": "dft", "known_error": "On oxides and halides that come out as metals without a U in our tests, it told rightly whether a magnet has a net moment or is an antiferromagnet in 25 of 44, and gave moments to 32 of 38 that have no magnetic order. Its competing phases and elements may have used any of our builds. Put on one zero, their energies agreed within 0.13 meV per atom in nine of ten, but about one magnetic run in fifty ended in another state."}, "notes": ["The values leave out spin–orbit coupling."], "caution": "Some of these results are doubtful; see the notes after them.", "structure": {"cell": {"a": 7.891, "b": 6.954, "c": 7.9, "beta": 100.99}, "sites": [["Pb", "2a", 0, 0, 0], ["Au", "2c", 0, 0, 0.5], ["Cl", "4i", 0.3259, 0, 0.987], ["Cl", "8j", 0.066, 0.2321, 0.3159]], "relaxed_in": "r²SCAN+rVV10", "starting_structure": "a calculated one from the Alexandria database"}, "values": {"magnetic_order": "none", "kind_of_order_is_decided_in_this_method": true, "net_moment_μB_per_formula_unit": 0.0}, "ground_state": {"method": "r²SCAN+rVV10", "program": "dft", "energy_above_hull_meV_per_atom": 67}, "notes_on_the_results": {"notes": ["Weak moments appear on a coarse mesh of k-points, but not on the finest.", "In our runs, under 1% of the halogen-rich crystals that began from a measured structure were metals without moments. So the real crystal may distort, split its valences or take moments, and have a gap, though HSE06 seldom opened one in such a metal's own structure."]}}